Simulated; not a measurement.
{"formula": "BaVO3", "space_group": "Cm", "property": "band gap", "method": {"name": "HSE06, without phonons or spin–orbit coupling", "program": "dft", "known_error": "In our tests on seven magnetic oxides of Ti or V, HSE06's gap was 0.9 to 2.2 eV wider than the measured one."}, "notes": ["The least direct gap is taken within one spin.", "HSE06's band edges were sought on its k-mesh, at points where the ground state's bands lie at or near their edges, and where its own levels pointed to a narrower gap. So a place that symmetry doesn't fix is usually taken from those bands, and is only rough.", "HSE06 can hold up moments and open a false gap in a compound that is really a metal, as many with one d electron or a mixed valence are.", "Coordinates of k are in the reciprocal axes of the conventional cell.", "The remaining notes are on the crystal's structure and ground state.", "r²SCAN+U can choose the wrong magnetic order, or give one to a crystal that really has none.", "With a U, an order of the d orbitals can distort a crystal far more than it really does."], "caution": "The crystal's structure or ground state is in some doubt; see the notes after the results.", "structure": {"cell": {"a": 9.946, "b": 5.745, "c": 7.747, "beta": 115.17}, "sites": [["Ba", "2a", 0, 0, 0], ["Ba", "2a", 0.2133, 0, 0.6454], ["Ba", "2a", 0.4271, 0, 0.2855], ["V", "2a", 0.592, 0, 0.7789], ["V", "2a", 0.7177, 0, 0.1478], ["V", "2a", 0.8348, 0, 0.5066], ["O", "2a", 0.5109, 0, 0.9747], ["O", "2a", 0.708, 0, 0.6518], ["O", "2a", 0.9195, 0, 0.3087], ["O", "4b", 0.1935, 0.2779, 0.3125], ["O", "4b", 0.232, 0.2756, 0.9778], ["O", "4b", 0.4596, 0.2487, 0.6441]], "relaxed_in": "r²SCAN+U (U = 1 eV on V)", "starting_structure": "a guess, made by putting other elements into another crystal's structure, and relaxing or resizing it with learned potentials"}, "values": {"band_gap_eV": 1.05, "gap_type": "indirect", "valence_top_at": "zone-boundary point k = (1, 0, −0.5)", "conduction_bottom_at": "zone-boundary point k = (0, 0, 0.5)", "least_direct_gap_eV": 1.34, "least_direct_gap_at": "near k = (0.67, 0, −0.67)", "sizes_of_the_largest_moments_within_atomic_spheres_μB": {"V": 1.25}}, "ground_state": {"method": "r²SCAN+U", "program": "dft", "energy_above_hull_meV_per_atom": 67, "band_gap_eV": 0.38, "magnetic_order": "ferromagnetic"}, "notes_on_the_results": {"notes": ["Both edges belong to the majority spin.", "The remaining notes are on the crystal's structure and ground state.", "The crystal's relaxation began in space group R-3m with 15 atoms in the primitive cell, and didn't keep that symmetry.", "The lowest calculated mixture of competing phases rests on the fitted energy of V, with which that metal's compounds are usually off by 0.1 eV for each of its atoms, and seldom by over 0.3. Alloys and other metal-rich compounds of V are left out in r²SCAN+U, and one of them might lower the mixture."]}, "run_times": {"this_property": ["HSE06 single point with band energies (15 atoms, 45 k-points, bands at 10 k-points, spin-polarised): 73 s on 16 vCPUs (AMD EPYC)."]}}